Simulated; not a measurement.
{"formula": "NaIrCdH6", "space_group": "F-43m", "property": "effective masses", "method": {"name": "r²SCAN without spin–orbit coupling or phonons, as the bare bands' conductivity masses, averaged over each edge's carriers at 300 K", "program": "The DFT code and BoltzTraP2 26.3.1", "known_error": "We have no test on the edges of a gap that may lie between d levels, whose masses depend strongly on the functional."}, "notes": ["The distance to the next band is the least at one k-point, among the states within 0.1 eV of the edge.", "Spin–orbit coupling on its heavy atoms can change the masses markedly.", "Coordinates of k are in the reciprocal axes of the conventional cell.", "The remaining notes are on the crystal's structure and ground state.", "The gap in r²SCAN is typically 20 to 30% too narrow, by our tests."], "caution": "Some of these results are doubtful; see the notes after them.", "structure": {"cell": {"a": 6.949}, "sites": [["Na", "4a", 0, 0, 0], ["Ir", "4c", 0.25, 0.25, 0.25], ["Cd", "4b", 0.5, 0.5, 0.5], ["H", "24g", 0.0112, 0.25, 0.25]], "relaxed_in": "r²SCAN", "starting_structure": "a calculated one, made by putting other elements into a structure from the Materials Project or the Crystallography Open Database and relaxing it with the learned potential PET-OMat"}, "values": {"electron_mass_mₑ": 0.59, "electron_density_of_states_mass_mₑ": 2.2, "effective_density_of_conduction_states_at_300_K_per_cm3": 8.4e+19, "conduction_bottom_at": "X", "distance_to_the_next_conduction_band_eV": 1.07, "hole_mass_mₑ": 1.6, "hole_density_of_states_mass_mₑ": 8.1, "effective_density_of_valence_states_at_300_K_per_cm3": 5.8e+20, "valence_top_at": "near k = (0.33, 0.33, 0)", "distance_to_the_next_valence_band_eV": 0.0}, "ground_state": {"method": "r²SCAN", "program": "dft", "energy_above_hull_meV_per_atom": 0, "magnetic_order": "none"}, "notes_on_the_results": {"notes": ["HSE06 puts the conduction bottom near k = (0.81, 0, 0), so the electrons' masses may differ from these."]}, "run_times": {"this_property": ["r²SCAN single point with band energies, 5 runs (9 atoms, 5×5×5 k-mesh): from 2 s (bands at 1 k-point) to 6 s (bands at 249 k-points) on 4 vCPUs (AMD EPYC), summing to 20 s.", "r²SCAN single point with band energies, 2 runs (9 atoms, 5×5×5 k-mesh, bands at 320 k-points): 7 to 9 s each on 16 vCPUs (AMD EPYC).", "BoltzTraP2, band interpolation and Boltzmann transport (9 atoms, 4 bands, 471 irreducible k-points): 28 s on 4 vCPUs (Intel Xeon).", "Together these used 7.5 vCPU-minutes."]}}